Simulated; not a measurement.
{"formula": "MoZn2", "space_group": "Fd-3m", "property": "orbital make-up of the electronic states", "method": {"name": "r²SCAN, with Löwdin's projections of the states", "program": "our DFT code", "known_error": "In our tests on 61 crystals, our DFT code and VASP agreed within 0.05 eV on a centre and 1 point on a share nine times in ten, but another choice of orbitals often changes a share by 10 to 60% of itself, and typically moves a centre by 0.1 eV, or by 0.3 for an early metal's d and 0.7 for a metal's p."}, "notes": ["Our DFT code projects the states on free atoms' orbitals, made orthogonal by Löwdin's method, and our own script averages over energy, so counts and shares are approximate.", "A shell's centre is the mean energy of the middle 80% of its filled states, over all its element's atoms, and its marks are the means around their 10% and 90% points. Its count includes its share of the bonds, so a formally empty shell has one too.", "In our tests against measurement (in arXiv:1505.05245 and arXiv:2007.11150), r²SCAN put the d states of Zn and Cd 1.6 to 3.2 eV too high.", "Energies are from the Fermi level, and states are counted down to −17 eV. A shell may have gaps between its marks, so its centre is a mean and needn't be a level. Weight in a distant band can pull a mark far out, and the centre too.", "Densities of states are of both spins, and are converged to about 5%, except beside narrow peaks and in dips. Those at the Fermi level are averaged over about 0.1 eV, so beside a steep edge they take in its tail.", "The rest of the states lies in shells that aren't named, such as most elements' outer s, or in no orbital, as between the atoms. Most metals' empty p shells aren't projected on, so their neighbours' counts and shares take in part of that weight."], "caution": "The crystal's structure or ground state is in some doubt; see the notes after the results.", "values": {"filled_shells": {"Mo 4d": {"electrons_per_atom": 5.7, "centre_eV": -2.18, "lower_mark_eV": -5.4, "upper_mark_eV": -0.8}, "Zn 3d": {"electrons_per_atom": 9.9, "centre_eV": -7.75, "lower_mark_eV": -8.6, "upper_mark_eV": -7.0}}, "states_at_the_fermi_level_per_eV_per_atom": 0.33, "mean_states_per_eV_per_atom_in_ranges_from_the_fermi_level": {"−1.5 to 0 eV": 0.41, "−0.3 to 0 eV": 0.35, "0 to 0.3 eV": 0.43, "0 to 1.5 eV": 0.6}, "shares_at_the_fermi_level_percent": {"Mo 4d": 75, "Zn 3d": 3, "the rest": 22}, "states_at_the_fermi_level_per_eV_per_atom_of_its_element": {"Mo 4d": 0.73, "Zn 3d": 0.014}}, "structure": {"origin_choice": 2, "cell": {"a": 6.899}, "sites": [["Mo", "8a", 0.125, 0.125, 0.125], ["Zn", "16d", 0.5, 0.5, 0.5]], "relaxed_in": "r²SCAN", "starting_structure": "a calculated one from the Open Quantum Materials Database"}, "ground_state": {"method": "r²SCAN", "program": "our DFT code", "energy_above_hull_meV_per_atom": 49, "magnetic_order": "none"}, "notes_on_the_results": {"notes": ["Within 1.5 eV of the Fermi level the density of states, per eV and atom and averaged over about 0.1 eV, is highest (1.25) at the lower end of that range. Within 1.5 eV of the Fermi level it is lowest (0.28) at −0.05 eV.", "The remaining notes are on the crystal's structure and ground state.", "Another structure of this formula, one built by analogy with a form of MoBe₂, in space group P6_3/mmc, lies 10 meV per atom below the crystal."]}, "run_times": {"this_property": ["Our DFT code, r²SCAN single point with density of states (6 atoms, 9×9×9 k-mesh, 17×17×17 k-mesh for the density of states): 18 s on 4 vCPUs (AMD EPYC)."]}}